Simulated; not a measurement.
{"material": "amorphous SiO₂/largely crystalline HfO₂ with an oxide layer of 50% Ca and 50% Dy", "family": "dipole layers between amorphous silica and largely crystalline hafnia", "design": {"dopant": "Ca", "codopant": "Dy", "share": 50}, "added_cations_1e14_per_cm2": {"Ca": 3.63, "Dy": 3.63}, "method": "Learned potentials made this structure. NEP89 quenched the two films, and PET-MAD relaxed them, and then, with every mass set to 25 u, melted the middle of the stack at 5000 K, held it at 3200 K for 4.5 ps, cooled it to 1400 K in 9 ps and then to 100 K, and relaxed it. r²SCAN in our DFT code at 500 eV (PAW, Γ point, dipole correction) then relaxed it for up to 12 steps, towards 0.12 eV/Å. Atoms tagged 0 stayed where the potentials put them, and those tagged 2 moved as one body. The undoped stacks' and crystalline oxides' values were calculated beforehand in our DFT code, with the same PAW files. A threshold shift is the vacuum step of a blank, which is the same stack with a layer of HfO₂, less this stack's. The learned potential is poor for open 4f shells, so it melted Y in place of Dy, and only the DFT relaxation tells the two apart. There Dy is trivalent, with its 4f electrons held in the core, so their levels are left out of the gap.", "check_against_measurements": "This method missed its check: for six elements, differences between mean shifts were 0.32 V off, where 0.25 was allowed and predicting no change gives 0.44. That supports a large change's direction, and not its size. The other quantities are unchecked. No measured shift was compared for Ca. Measured with Dy alone, in other stacks: about −0.25 V from a 1 nm cap, of which an unknown share reached the interface (Van Elshocht et al., Journal of Vacuum Science and Technology B 27, 209, 2009).", "limits": "There is no silicon channel, gate metal or fixed charge, and the layer was put at the interface by hand. The potentials have no explicit long-range electrostatics. PET-MAD's energies favour large dipoles more than r²SCAN's do, so it probably exaggerates differences between layers. The slab's free faces can set its gap. The melt's height is fixed by an assumed volume for each oxide, which the added thickness mostly repeats.", "note": "This is one small glass. Its step scatters from glass to glass by 0.6 to 1.2 V, depending on the layer, so only the mean of many is a prediction. A state's shares are as our DFT code divides it among the atoms, and another division would give other shares.", "caution": "Some of these results are doubtful; see the notes after them.", "zero_of_the_shifts": "The blank only adds HfO₂ to HfO₂, which should shift nothing, yet its vacuum step lies 0.26 ± 0.05 V from that of the stack with no layer, for an unknown cause. So the zero of these shifts is unsure by about that much, and those from the blank were mostly more negative than the measured ones.", "threshold_shift_of_all_cells_V": {"mean": -0.68, "standard_error": 0.082, "cells": 128, "mean_from_the_stack_with_no_layer": -0.415}, "r2SCAN": {"vacuum_step_hafnia_less_silica_eV": -1.192, "slab_gap_eV": 4.22, "highest_filled_state_shares": {"O": 0.93, "Si": 0.03, "Hf": 0.02, "Dy": 0.01, "Ca": 0.01}, "lowest_empty_state_shares": {"O": 0.4, "Si": 0.0, "Hf": 0.6, "Dy": 0.0, "Ca": 0.0}, "threshold_shift_V": 0.308, "largest_force_left_eV_per_angstrom": 0.35, "dopants": {"Ca": {"effective_coordination_number": 4.45, "oxygen_bond_angstrom": 2.345, "share_of_its_oxygens_on_Si": 0.62, "share_of_its_oxygens_on_Hf": 0.5}, "Dy": {"effective_coordination_number": 5.53, "oxygen_bond_angstrom": 2.293, "share_of_its_oxygens_on_Si": 0.26, "share_of_its_oxygens_on_Hf": 0.83}}, "Si_O_Si_bridges": 43, "oxygens_on_one_Si": 10, "O_O_bonds": 0}, "structure_from_the_learned_potentials": {"cell_angstrom": [10.5, 10.5, 29.0], "elements": "O Si O O O O Si O O O Si O O Si O O Si Si Si O O Si O O O Si Si O Si O O O Si O O Si Si O O Si O Si O Si O O O O Si Si O O Si O O Si O O Si O O O O O O O Si O O O Si O O O Hf O O O O O Hf O O Hf O O Hf O O O Hf O O O Hf O O O Hf O Hf O O O O O O O O O O O Hf O O Hf Hf Hf O O Hf O O Hf Hf Hf Hf Hf Hf Hf O O O Hf Hf Hf O O O O O O Hf O Dy O O Ca O O Dy Ca O O Ca Dy Dy O Ca O O O", "tags": "010010001011001101110100101100110100100110001000000100100001011101101111112212221112112212212112212111222112122222112122222121222111111121111212111111111111111111", "positions_angstrom": [[7.891, 5.193, 6.415], [9.234, 2.088, 10.782], [6.822, 0.282, 8.145], [1.609, 0.13, 8.095], [2.242, 1.16, 10.205], [0.536, 1.276, 5.974], [8.693, 3.921, 7.079], [8.406, 7.182, 8.116], [2.653, 9.548, 11.465], [0.491, 7.145, 8.008], [8.795, 4.777, 10.149], [7.882, 1.829, 9.924], [2.058, 3.404, 5.465], [9.74, 7.282, 9.055], [9.636, 6.146, 10.193], [6.854, 8.856, 10.153], [4.563, 2.6, 8.353], [2.404, 7.922, 11.338], [1.957, 4.235, 16.345], [0.856, 4.905, 15.332], [5.439, 8.671, 7.848], [10.011, 8.571, 11.563], [3.94, 5.146, 5.326], [1.858, 6.798, 5.735], [2.839, 4.994, 10.012], [4.308, 0.776, 6.025], [5.867, 5.591, 10.974], [0.821, 7.53, 11.699], [6.03, 9.64, 8.998], [7.02, 7.79, 5.942], [8.498, 8.145, 12.081], [4.181, 0.868, 12.164], [7.302, 1.797, 8.411], [9.88, 8.666, 9.92], [4.41, 7.724, 5.58], [0.564, 7.515, 6.412], [6.892, 8.312, 11.709], [9.622, 7.086, 5.784], [4.414, 2.258, 5.276], [3.509, 3.845, 10.992], [9.285, 1.44, 12.216], [1.221, 1.483, 8.897], [6.127, 2.892, 8.451], [3.434, 6.524, 6.062], [4.888, 4.497, 11.676], [3.928, 3.719, 7.399], [5.436, 10.142, 5.667], [4.317, 1.161, 7.616], [8.194, 6.815, 6.536], [3.628, 3.622, 5.81], [8.135, 2.38, 7.127], [3.256, 7.291, 12.509], [0.884, 2.815, 6.394], [3.536, 6.479, 7.672], [10.33, 1.571, 9.665], [1.424, 10.497, 6.473], [8.848, 4.271, 8.64], [2.868, 0.084, 5.737], [5.616, 8.594, 6.231], [9.541, 3.677, 11.038], [0.703, 9.109, 6.154], [6.191, 6.868, 11.899], [2.65, 3.259, 12.195], [4.715, 10.27, 9.79], [10.112, 3.799, 6.306], [4.057, 2.75, 9.874], [3.566, 6.248, 9.25], [1.507, 2.741, 7.91], [5.142, 6.132, 9.632], [10.399, 9.709, 12.588], [3.57, 0.32, 10.797], [2.822, 7.562, 9.834], [4.112, 1.107, 17.365], [8.06, 1.564, 17.537], [10.159, 0.669, 22.195], [8.412, 10.053, 21.908], [1.35, 1.293, 18.106], [6.66, 9.731, 23.719], [8.41, 7.329, 21.716], [8.407, 2.08, 21.708], [9.959, 5.867, 16.651], [2.378, 2.773, 15.768], [8.497, 9.655, 18.791], [4.909, 8.584, 23.297], [8.72, 4.167, 16.428], [9.801, 2.787, 19.125], [1.408, 8.585, 23.3], [1.408, 4.807, 21.91], [5.904, 3.1, 18.52], [4.908, 10.054, 21.905], [8.408, 3.33, 23.294], [0.196, 8.553, 19.51], [8.409, 4.804, 21.908], [2.876, 8.498, 19.725], [2.914, 7.61, 16.756], [3.16, 2.038, 23.664], [3.163, 7.289, 23.672], [1.199, 6.795, 17.596], [6.659, 5.918, 22.199], [2.05, 9.409, 17.349], [5.9, 10.478, 16.6], [6.028, 1.799, 15.533], [4.906, 4.806, 21.909], [6.656, 7.29, 23.667], [6.658, 2.038, 23.662], [4.525, 7.188, 17.94], [2.713, 0.475, 14.331], [4.905, 7.331, 21.713], [2.999, 0.742, 20.113], [4.906, 2.08, 21.708], [10.155, 2.037, 23.667], [1.408, 10.055, 21.907], [3.158, 0.669, 22.193], [1.405, 7.333, 21.718], [7.611, 9.79, 15.712], [8.655, 7.764, 19.59], [8.41, 8.583, 23.299], [1.417, 6.872, 19.637], [3.157, 9.731, 23.72], [1.405, 2.082, 21.71], [4.907, 3.33, 23.294], [10.16, 9.73, 23.723], [10.156, 7.288, 23.676], [1.554, 9.992, 19.309], [10.158, 5.92, 22.202], [1.319, 2.618, 19.561], [1.407, 3.333, 23.296], [6.66, 0.667, 22.192], [3.157, 5.921, 22.201], [8.487, 1.142, 19.456], [9.958, 7.297, 15.34], [3.275, 3.168, 19.224], [5.472, 9.829, 18.573], [6.828, 3.261, 16.711], [4.719, 1.61, 19.254], [4.961, 8.199, 19.564], [6.658, 4.479, 23.722], [6.603, 0.996, 20.129], [8.827, 7.128, 17.735], [6.692, 7.142, 19.829], [4.591, 9.363, 15.739], [10.158, 4.478, 23.724], [2.332, 0.666, 16.268], [3.157, 4.479, 23.724], [9.403, 9.152, 16.625], [7.281, 4.919, 10.632], [6.246, 9.314, 12.779], [1.194, 6.606, 13.841], [5.742, 4.777, 16.51], [0.176, 0.489, 15.93], [4.0, 9.204, 13.618], [1.193, 1.043, 12.574], [3.113, 5.872, 20.063], [10.095, 6.124, 20.091], [8.262, 10.341, 13.509], [10.034, 2.402, 16.927], [4.504, 4.91, 18.323], [3.117, 5.32, 16.61], [4.051, 2.379, 13.861], [1.026, 4.007, 17.704], [10.437, 0.639, 20.144], [2.584, 7.878, 14.911]]}, "structure_after_r2SCAN": {"cell_angstrom": [10.5, 10.5, 29.0], "elements": "O Si O O O O Si O O O Si O O Si O O Si Si Si O O Si O O O Si Si O Si O O O Si O O Si Si O O Si O Si O Si O O O O Si Si O O Si O O Si O O Si O O O O O O O Si O O O Si O O O Hf O O O O O Hf O O Hf O O Hf O O O Hf O O O Hf O O O Hf O Hf O O O O O O O O O O O Hf O O Hf Hf Hf O O Hf O O Hf Hf Hf Hf Hf Hf Hf O O O Hf Hf Hf O O O O O O Hf O Dy O O Ca O O Dy Ca O O Ca Dy Dy O Ca O O O", "tags": "010010001011001101110100101100110100100110001000000100100001011101101111112212221112112212212112212111222112122222112122222121222111111121111212111111111111111111", "positions_angstrom": [[7.891, 5.193, 6.415], [9.263, 2.116, 10.776], [6.822, 0.282, 8.145], [1.609, 0.13, 8.095], [2.284, 1.221, 10.151], [0.536, 1.276, 5.974], [8.693, 3.921, 7.079], [8.406, 7.182, 8.116], [2.715, 9.656, 11.489], [0.491, 7.145, 8.008], [8.793, 4.81, 10.134], [7.896, 1.832, 9.928], [2.058, 3.404, 5.465], [9.74, 7.282, 9.055], [9.703, 6.133, 10.175], [6.896, 8.865, 10.132], [4.563, 2.6, 8.353], [2.441, 8.056, 11.21], [2.508, 4.198, 16.069], [1.257, 4.625, 15.113], [5.439, 8.671, 7.848], [10.036, 8.547, 11.588], [3.94, 5.146, 5.326], [1.858, 6.798, 5.735], [2.828, 5.133, 10.033], [4.308, 0.776, 6.025], [5.868, 5.696, 10.966], [0.924, 7.61, 11.698], [6.03, 9.64, 8.998], [7.02, 7.79, 5.942], [8.564, 7.971, 12.016], [4.417, 1.009, 11.952], [7.302, 1.797, 8.411], [9.91, 8.661, 9.932], [4.41, 7.724, 5.58], [0.564, 7.515, 6.412], [7.008, 8.316, 11.681], [9.622, 7.086, 5.784], [4.414, 2.258, 5.276], [3.517, 3.955, 10.952], [9.357, 1.526, 12.234], [1.221, 1.483, 8.897], [6.127, 2.892, 8.451], [3.434, 6.524, 6.062], [4.927, 4.552, 11.635], [3.928, 3.719, 7.399], [5.436, 10.142, 5.667], [4.317, 1.161, 7.616], [8.194, 6.815, 6.536], [3.628, 3.622, 5.81], [8.135, 2.38, 7.127], [3.433, 7.308, 12.19], [0.884, 2.815, 6.394], [3.536, 6.479, 7.672], [10.329, 1.597, 9.647], [1.424, 10.497, 6.473], [8.848, 4.271, 8.64], [2.868, 0.084, 5.737], [5.616, 8.594, 6.231], [9.502, 3.71, 11.041], [0.703, 9.109, 6.154], [6.189, 6.938, 11.939], [2.697, 3.432, 12.209], [4.691, 10.23, 9.739], [10.112, 3.799, 6.306], [4.04, 2.857, 9.846], [3.549, 6.375, 9.249], [1.507, 2.741, 7.91], [5.118, 6.28, 9.66], [10.302, 9.709, 12.626], [3.602, 0.41, 10.738], [2.762, 7.731, 9.677], [4.803, 1.005, 17.126], [8.754, 1.521, 17.105], [10.788, 0.682, 21.782], [9.041, 10.066, 21.496], [1.924, 1.273, 17.703], [7.289, 9.744, 23.307], [9.039, 7.342, 21.304], [9.036, 2.093, 21.296], [10.419, 5.85, 16.285], [3.042, 2.75, 15.562], [9.196, 9.651, 18.373], [5.538, 8.596, 22.885], [9.163, 4.147, 16.075], [10.416, 2.78, 18.742], [2.037, 8.598, 22.888], [2.037, 4.82, 21.498], [6.554, 3.094, 18.071], [5.537, 10.067, 21.493], [9.037, 3.344, 22.882], [0.791, 8.502, 19.233], [9.038, 4.817, 21.496], [3.457, 8.433, 19.01], [3.436, 7.634, 16.44], [3.789, 2.051, 23.252], [3.792, 7.302, 23.26], [1.677, 6.758, 17.217], [7.288, 5.931, 21.787], [2.303, 9.404, 16.891], [6.39, 10.188, 16.373], [6.761, 1.413, 15.122], [5.536, 4.819, 21.497], [7.284, 7.303, 23.255], [7.287, 2.052, 23.25], [5.191, 7.006, 17.406], [3.17, 0.458, 14.096], [5.534, 7.344, 21.3], [3.591, 0.724, 19.693], [5.536, 2.093, 21.296], [10.784, 2.05, 23.255], [2.037, 10.068, 21.495], [3.787, 0.682, 21.781], [2.034, 7.346, 21.306], [8.066, 9.506, 15.511], [9.26, 7.76, 19.202], [9.039, 8.596, 22.886], [2.005, 6.819, 19.222], [3.786, 9.744, 23.308], [2.034, 2.095, 21.298], [5.536, 3.344, 22.882], [10.789, 9.742, 23.311], [10.785, 7.3, 23.264], [2.103, 9.963, 18.903], [10.787, 5.934, 21.79], [1.926, 2.59, 19.182], [2.036, 3.346, 22.884], [7.29, 0.68, 21.78], [3.786, 5.934, 21.789], [9.123, 1.132, 19.024], [10.49, 7.173, 14.931], [3.93, 3.194, 18.885], [6.191, 9.477, 18.253], [7.391, 3.041, 16.219], [5.344, 1.718, 18.99], [5.534, 7.868, 19.146], [7.287, 4.492, 23.31], [7.225, 0.993, 19.691], [9.363, 7.159, 17.343], [7.323, 6.905, 19.487], [4.821, 9.29, 15.59], [10.787, 4.491, 23.312], [3.015, 0.642, 16.02], [3.786, 4.492, 23.312], [10.028, 9.122, 16.172], [7.278, 5.042, 10.573], [6.407, 9.384, 12.719], [1.745, 6.286, 13.51], [6.032, 4.29, 15.756], [0.7, 0.669, 15.366], [4.246, 9.153, 13.382], [1.119, 0.931, 13.004], [3.829, 5.973, 19.632], [10.682, 6.091, 19.682], [8.146, 10.651, 13.518], [10.654, 2.483, 16.517], [5.107, 4.803, 17.697], [3.589, 5.37, 16.16], [4.377, 2.519, 13.553], [1.726, 3.981, 17.506], [11.067, 0.648, 19.743], [2.973, 7.744, 14.622]]}, "notes_on_the_results": {"known_limit": "Where our DFT code holds a lanthanide's 4f shell in the core, it uses pslibrary's PAW files with an added f projector. That projector was set by agreement with VASP, so a repeat in VASP isn't wholly independent. "}, "run_times": ["melt and quench of 2 cells with the learned potential PET-MAD, 64 runs (162 atoms): 2,986 to 5,353 s each on 4 vCPUs (AMD EPYC, Intel Xeon).", "r²SCAN relaxation in our DFT code, 128 runs (162 atoms): 137 to 1,012 s each on 16 vCPUs (AMD EPYC, Intel Xeon).", "HSE06 single point in our DFT code, 4 runs (162 atoms): 480 to 729 s each on 16 vCPUs (AMD EPYC)."]}